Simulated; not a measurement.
{"formula": "C6H12CaMnO12", "space_group": "C2/c", "property": "magnetic ordering temperature, exchange couplings and magnons", "method": {"name": "r²SCAN+U+rVV10 (U = 1.7 eV on Mn) fit to collinear orders' energies, with a classical Monte Carlo", "program": "The DFT code and UppASD 6.0.2", "known_error": "On oxides and fluorides with a U it was mostly too low, and came within a quarter of the measured ordering temperature for 7 of 9 in our first test but only 1 of 11 in a second, where it gave 0.1 to 2 times the measured one, and it was far too high for a ferromagnetic iodide."}, "notes": ["These values belong to the calculated collinear order, which may well not be the real one, and another order would have others.", "The couplings are from the energies of collinear orders, with the relaxed crystal held. 13 runs were made, in cells of up to 128 atoms. The k-meshes have 9 to 15 points.", "The model leaves out anisotropy, which can hold a collinear order against a small gain.", "The Curie–Weiss temperature is much rougher than an ordering temperature, and can have the wrong sign where couplings compete.", "A coupling's neighbours are the number of such pairs that an atom of its first site has, on average.", "With the same couplings, quantum spins S would have mean-field and Curie–Weiss temperatures (S + 1)/S times as large as these classical ones.", "With a U the couplings and magnons may still be too strong. Classical spins order too low, which can hide that in the temperature.", "The remaining notes are on the crystal's structure and ground state.", "In our tests on oxides of divalent Mn or Ni, the gap in r²SCAN with a U was mostly too narrow, by up to 1.8 eV.", "r²SCAN+U+rVV10 can choose the wrong magnetic order, or give one to a crystal that really has none."], "caution": "Some of these results are doubtful; see the notes after them.", "values": {"curie_temperature_K": null, "mean_field_temperature_K": null, "curie_weiss_temperature_K": -0.38, "model_keeps_the_order": false, "magnon_bandwidth_meV": null, "mean_spins_with_what_they_induce_μB": {"Mn": 5.0}, "chief_couplings": [{"pair": "Mn–Mn", "distance_Å": 6.74, "neighbours": 2, "J_meV": -0.03}, {"pair": "Mn–Mn", "distance_Å": 7.58, "neighbours": 4, "J_meV": -0.01}, {"pair": "Mn–Mn", "distance_Å": 7.73, "neighbours": 2, "J_meV": 0.0}]}, "structure": {"cell": {"a": 13.504, "b": 7.529, "c": 13.165, "beta": 119.27}, "sites": [["Ca", "4e", 0, 0.117, 0.25], ["Mn", "4c", 0.25, 0.25, 0], ["H", "8f", 0.0344, 0.1983, 0.9738], ["H", "8f", 0.0952, 0.3055, 0.0904], ["H", "8f", 0.119, 0.3872, 0.6246], ["H", "8f", 0.1482, 0.3231, 0.445], ["H", "8f", 0.1647, 0.1406, 0.5087], ["H", "8f", 0.2542, 0.3399, 0.7442], ["C", "8f", 0.1248, 0.175, 0.7348], ["C", "8f", 0.1559, 0.4912, 0.2869], ["C", "8f", 0.1639, 0.3553, 0.717], ["O", "8f", 0.0702, 0.0771, 0.6478], ["O", "8f", 0.1088, 0.2155, 0.4478], ["O", "8f", 0.0992, 0.2763, 0.0201], ["O", "8f", 0.1089, 0.3516, 0.2323], ["O", "8f", 0.1484, 0.1224, 0.8361], ["O", "8f", 0.1993, 0.4943, 0.8965]], "relaxed_in": "r²SCAN+U+rVV10 (U = 1.7 eV on Mn)", "starting_structure": "a measured one from the Crystallography Open Database"}, "ground_state": {"method": "r²SCAN+U+rVV10", "program": "dft", "energy_above_hull_meV_per_atom": 71, "magnetic_order": "ferromagnetic", "kind_of_order_is_decided_in_this_method": false}, "notes_on_the_results": {"notes": ["They are fitted to E = −Σ J e·e over pairs of unit vectors, so a positive J favours parallel spins. There are 5 couplings, out to 7.7 Å, which take in those of longer bonds. Of the couplings, 2 are too small to tell from none, and taken as none. The fit misses the energies by 0.00 meV per spin, where those energies span 0.10 meV per spin. One of the orders lies 0.10 meV per spin below the calculated order.", "All of one atom's couplings add up to: Mn −0.10 meV.", "Cooled in UppASD, the model ends in another collinear order, 0.10 meV per spin below this order. In that state the Mn–Mn pairs at 6.74 Å that are parallel in this order have a mean cosine of −1.00, and the Mn–Mn pairs at 7.58 Å that are parallel in this order have a mean cosine of −1.00.", "In a classical Monte Carlo (UppASD) the cooled state orders at 0.25 K, against 0.37 K in mean field. Since that state isn't the collinear order that was calculated, neither of its temperatures is given as a value.", "The remaining notes are on the crystal's structure and ground state.", "The magnetic order is undecided, since the lowest states are too close to rank with confidence.", "The gap depends on the order: in r²SCAN+U+rVV10 and on the same k-points, another state, with opposed spins and no net moment, has a gap that is 0.05 eV wider."]}, "run_times": {"this_property": ["r²SCAN+U+rVV10 single point, 13 runs (spin-polarised): from 12 s (64 atoms, 15 k-points) to 42 s (128 atoms, 12 k-points) on 16 vCPUs (AMD EPYC), summing to 6.1 min.", "UppASD, classical Heisenberg Monte Carlo temperature scan with the model's ground state (2 spins and 8 couplings per cell, supercells of some thousands of spins): 38 s on 16 vCPUs (AMD EPYC).", "Together these used 1.8 vCPU-hours."]}}